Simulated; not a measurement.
{"formula": "Ca3Pd5Al6", "space_group": "Pmmn", "property": "Bader charges", "method": {"name": "r²SCAN, with Bader's analysis of the density", "program": "our DFT code", "known_error": "In our tests on over 100 crystals, our DFT code's and VASP's mean charges of an element differed by 0.01 e in the median, and by about 0.3 e at most, in perchlorates, where our DFT code's match a calculation with all the electrons."}, "notes": ["Sites are numbered by element in the order of the structure's list, and are given only where an element's atoms differ by 0.05 e or more.", "A Bader charge is not an oxidation state: in a salt it's usually smaller, and in an alloy it also counts how the atoms share the space.", "Our own script averages the atoms' charges, and gives any maximum of the density on a bond between two like atoms of a non-metal or metalloid to those atoms.", "Electrons between the atoms, as in an electride, count as an atom's unless the density has a maximum there."], "values": {"mean_charges_e": {"Ca": 1.37, "Pd": -2.34, "Al": 1.26}, "charges_of_unlike_sites_e": {"Ca1": 1.42, "Ca2": 1.34, "Pd1": -1.96, "Pd2": -2.3, "Pd3": -2.57, "Al1": 1.16, "Al2": 1.4, "Al3": 1.33, "Al4": 1.18}, "mean_basin_volumes_Å3": {"Ca": 13.2, "Pd": 30.0, "Al": 11.3}}, "structure": {"origin_choice": 2, "cell": {"a": 4.242, "b": 12.789, "c": 9.504}, "sites": [["Ca", "2a", 0.25, 0.25, 0.2307], ["Ca", "4e", 0.25, 0.5571, 0.2532], ["Pd", "2a", 0.25, 0.25, 0.6924], ["Pd", "4e", 0.25, 0.1361, 0.9564], ["Pd", "4e", 0.25, 0.5897, 0.6343], ["Al", "2b", 0.25, 0.75, 0.0735], ["Al", "2b", 0.25, 0.75, 0.4712], ["Al", "4e", 0.25, 0.096, 0.5121], ["Al", "4e", 0.25, 0.5643, 0.9207]], "relaxed_in": "r²SCAN", "starting_structure": "a calculated one from the Alexandria database"}, "ground_state": {"method": "r²SCAN", "program": "our DFT code", "energy_above_hull_meV_per_atom": 45, "magnetic_order": "none"}, "run_times": {"this_property": ["Our DFT code, r²SCAN single point with Bader charges (28 atoms, 168 k-points): 22 s on 16 vCPUs (Intel Xeon)."]}}